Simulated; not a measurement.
{"formula": "BaV8O21", "space_group": "P-1", "property": "point defect", "of": {"defect": "O vacancy", "site": ["O", "2i", 0.321, 0.6861, 0.7428]}, "method": {"name": "r²SCAN supercell at one k-point, searched from several starting structures in PBEsol, corrected for its size, and set against HSE06's band edges", "program": "VASP 6.6.1, with our DFT code for the band edges and the permittivity, and pydefect 0.10.1 for the correction", "known_error": "Seven anion vacancies' levels were 0.6 eV from measured ones on average; formation energies were 0.5 eV off for Schottky and Frenkel pairs, nearly all in halides, and a like calculation of neutral oxygen vacancies was 0.8 eV off."}, "notes": ["But for a few atoms, the crystal's cell is nearly 2 copies of a smaller one. The smaller cell's bands and phonon branches are folded into this one's zone, so a gap may be direct, or a state or mode lie at Γ, only by that folding.", "The remaining notes are on the crystal's structure and ground state.", "The gap in r²SCAN is typically 20 to 30% too narrow, by our tests."], "caution": "Some of these results are doubtful; see the notes after them.", "structure": {"cell": {"a": 7.108, "b": 7.745, "c": 14.863, "alpha": 89.04, "beta": 89.86, "gamma": 76.87}, "sites": [["Ba", "2i", 0.2364, 0.053, 0.689], ["V", "2i", 0.0445, 0.8197, 0.9249], ["V", "2i", 0.083, 0.6637, 0.5214], ["V", "2i", 0.0712, 0.6195, 0.7293], ["V", "2i", 0.1568, 0.3772, 0.9275], ["V", "2i", 0.3426, 0.625, 0.0725], ["V", "2i", 0.4306, 0.3813, 0.269], ["V", "2i", 0.4117, 0.3397, 0.4762], ["V", "2i", 0.4553, 0.1803, 0.0753], ["O", "1a", 0, 0, 0], ["O", "1d", 0.5, 0, 0], ["O", "2i", 0.0249, 0.9098, 0.8264], ["O", "2i", 0.0319, 0.8154, 0.4455], ["O", "2i", 0.0639, 0.7698, 0.6242], ["O", "2i", 0.0959, 0.6111, 0.0335], ["O", "2i", 0.1071, 0.5716, 0.8587], ["O", "2i", 0.1423, 0.4236, 0.4667], ["O", "2i", 0.1325, 0.4251, 0.6878], ["O", "2i", 0.1727, 0.3335, 0.2611], ["O", "2i", 0.1913, 0.2344, 0.0492], ["O", "2i", 0.1931, 0.2236, 0.8555], ["O", "2i", 0.303, 0.7777, 0.1427], ["O", "2i", 0.3086, 0.765, 0.9514], ["O", "2i", 0.321, 0.6861, 0.7428], ["O", "2i", 0.3526, 0.5862, 0.523], ["O", "2i", 0.3907, 0.5706, 0.3123], ["O", "2i", 0.3927, 0.4274, 0.1408], ["O", "2i", 0.4026, 0.3872, 0.9652], ["O", "2i", 0.4324, 0.191, 0.5536], ["O", "2i", 0.4489, 0.2289, 0.3752], ["O", "2i", 0.4837, 0.0892, 0.1734]], "relaxed_in": "r²SCAN", "starting_structure": "a calculated one from the Materials Project"}, "values": {"host_band_gap_eV": 2.41, "stable_charges": [2, 1, 0], "further_charges_may_be_stable": true, "transition_levels": [{"charges": "+2/+1", "above_valence_band_eV": 2.22, "below_conduction_band_eV": 0.19, "kind": "shallow donor"}, {"charges": "+1/0", "above_valence_band_eV": 2.37, "below_conduction_band_eV": 0.05, "kind": "shallow donor"}], "formation_energy_with_fermi_level_at_valence_band_top_eV": {"+2": -3.54, "+1": -1.32, "0": 1.05}, "formation_energy_with_fermi_level_in_mid_gap_eV": -1.13, "growth_for_these_energies": {"favours_the_defect": "most", "chemical_potentials_from_elements_at_0_K_eV": {"O": -1.18}, "in_equilibrium_with": ["the phases into which the crystal would decompose, in its place", "solid BaV₂O₆ from the Materials Project", "solid V₂O₅ from our own calculations", "solid BaV₃O₈ from the Materials Project"]}, "opposite_growth": {"chemical_potentials_from_elements_at_0_K_eV": {"O": -1.1}, "in_equilibrium_with": ["the phases into which the crystal would decompose, in its place", "O₂ gas at 1000 K and 1 bar"], "adds_to_formation_energy_eV": 0.08}}, "ground_state": {"method": "r²SCAN", "program": "our DFT code", "energy_above_hull_meV_per_atom": 9, "magnetic_order": "none"}, "notes_on_the_results": {"notes": ["Charges from +2 to 0 were calculated, in a supercell of 120 atoms whose images lie 9.2 Å apart. There, at one mean-value k-point, away from Γ, VASP relaxed nine defect structures with PBEsol, and then, with r²SCAN, the best at each charge that the defect held. A relaxation stops, often at its first step in the second functional, once it is predicted to gain under 4 meV more in the first or 8 meV in the second, and that gain is counted. One that runs out of steps may have up to 50 meV left. The size correction (after Kumagai and Oba) uses a static permittivity of 13 to 31 by axis. Of three sites it is on the one that is lowest at a charge of +2, by 0.14 and 2.09 eV in PBEsol. Its other charges were started only there, and on another site its levels may differ. Of the 22 sites that O has, only three were calculated.", "Aligned by the mean electrostatic potential, HSE06's valence-band top lies 0.59 eV below r²SCAN's, and its conduction-band bottom 0.46 eV above r²SCAN's, whose gap is 1.37 eV with the supercell's settings. Unless it is said below, a deep level stays put while those edges move, so its depth changes by that edge's shift.", "The level (+2/+1) is shallow: no deeper state of its electron was found by a search that began in PBEsol, and a hydrogen-like model with a calculated band mass of 1.5 free-electron masses binds it by roughly 0.19 eV. The level (+1/0) is shallow: no deeper state of its electron was found by a search that began in PBEsol, and a hydrogen-like model with a calculated band mass of 1.5 free-electron masses binds it by roughly 0.046 eV.", "At a charge of +2, its 2 nearest V (at first 1.73 to 1.97 Å away) move by 0.1 to 0.4 Å outwards.", "These energies put the crystal 9 meV per atom above its competing phases of other formulas, which is within the functional's error, so it is taken as level with them, which narrows the chemical potentials' range or fixes them.", "No run was made at a negative charge, since the search stops where PBEsol shows no level of the defect's own for more electrons, so such a state isn't ruled out.", "O₂ is taken as no richer than at 1000 K and 1 bar, and all else is at 0 K. With the Fermi level less than 1.77 eV above the valence-band top its energy is below zero, so it would form until it had pushed the Fermi level back.", "By this method, one electron traps itself in the perfect crystal by perhaps 0.18 eV, which is more than a shallow level here binds it. So it may trap itself beside the defect too, and that level be deeper. In such a compound of V, HSE06's gap may be too wide as well as too narrow, and the levels' depths err with it. The edges' error also passes into the formation energies of charged states, and of those with a shallow or localised carrier."]}, "run_times": {"this_property": ["Our DFT code, r²SCAN single point (60 atoms, 18 k-points): 47 s on 4 vCPUs (Intel Xeon 6975P-C).", "Our DFT code, HSE06 single point (60 atoms, 12 k-points): 5.7 min on 32 vCPUs (Intel Xeon).", "Our DFT code, r²SCAN single point with band energies (60 atoms, 24 k-points, bands at 4 k-points): 18 s on 16 vCPUs (AMD EPYC).", "Our DFT code, r²SCAN DFPT Γ-point phonons, permittivity and Born charges with their ground state (60 atoms, 32 k-points, further k-points of its own for the field's response): 32 min on 16 vCPUs (AMD EPYC).", "pydefect, finite-size charge corrections, 7 runs: 2 to 4 s each on 4 vCPUs, summing to 21 s.", "Its runs, timed or not, include those on the perfect crystal, and any on an element, but not those behind its hull of competing phases."]}}